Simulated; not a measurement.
{"formula": "Ba2InGe2", "space_group": "P4/mbm", "property": "orbital make-up of the electronic states", "method": {"name": "r²SCAN, with Löwdin's projections of the states", "program": "our DFT code", "known_error": "In our tests on 61 crystals, our DFT code and VASP agreed within 0.05 eV on a centre and 1 point on a share nine times in ten, but another choice of orbitals often changes a share by 10 to 60% of itself, and typically moves a centre by 0.1 eV, or by 0.3 for an early metal's d and 0.7 for a metal's p."}, "notes": ["Our DFT code projects the states on free atoms' orbitals, made orthogonal by Löwdin's method, and our own script averages over energy, so counts and shares are approximate.", "A shell's centre is the mean energy of the middle 80% of its filled states, over all its element's atoms, and its marks are the means around their 10% and 90% points. Its count includes its share of the bonds, so a formally empty shell has one too.", "Energies are from the Fermi level, and states are counted down to −17 eV. A shell may have gaps between its marks, so its centre is a mean and needn't be a level. Weight in a distant band can pull a mark far out, and the centre too.", "Densities of states are of both spins, and are converged to about 5%, except beside narrow peaks and in dips. Those at the Fermi level are averaged over about 0.1 eV, so beside a steep edge they take in its tail.", "The rest of the states lies in shells that aren't named, such as most elements' outer s, or in no orbital, as between the atoms. Most metals' empty p shells aren't projected on, so their neighbours' counts and shares take in part of that weight.", "The empty d shell of Ba is projected on for the shares, and not for the counts.", "The d shell of Ba is wide enough to take in part of the neighbours' states, so its weight at the Fermi level can be too high.", "These states are calculated without spin–orbit coupling, which would split Ba 5p and In 5p."], "structure": {"cell": {"a": 7.74, "c": 5.175}, "sites": [["Ba", "4g", 0.1773, 0.6773, 0], ["In", "2b", 0, 0, 0.5], ["Ge", "4h", 0.3841, 0.8841, 0.5]], "relaxed_in": "r²SCAN", "starting_structure": "a calculated one from the Alexandria database"}, "values": {"filled_shells": {"Ba 5p": {"electrons_per_atom": 6.0, "centre_eV": -13.49, "lower_mark_eV": -13.9, "upper_mark_eV": -12.9}, "In 5s": {"electrons_per_atom": 1.4, "centre_eV": -4.96, "lower_mark_eV": -7.4, "upper_mark_eV": -2.5}, "In 5p": {"electrons_per_atom": 2.3, "centre_eV": -1.86, "lower_mark_eV": -8.4, "upper_mark_eV": -0.3}, "Ge 4s": {"electrons_per_atom": 1.6, "centre_eV": -7.75, "lower_mark_eV": -9.4, "upper_mark_eV": -4.3}, "Ge 4p": {"electrons_per_atom": 3.3, "centre_eV": -1.7, "lower_mark_eV": -6.3, "upper_mark_eV": -0.3}}, "states_at_the_fermi_level_per_eV_per_atom": 0.55, "mean_states_per_eV_per_atom_in_ranges_from_the_fermi_level": {"−1.5 to 0 eV": 0.76, "−0.3 to 0 eV": 0.84, "0 to 0.3 eV": 0.41, "0 to 1.5 eV": 0.41}, "shares_at_the_fermi_level_percent": {"Ba 5d": 38, "Ge 4p": 33, "In 5p": 21, "In 5s": 3, "Ge 4s": 2, "the rest": 4}, "states_at_the_fermi_level_per_eV_per_atom_of_its_element": {"Ba 5d": 0.52, "In 5s": 0.08, "In 5p": 0.57, "Ge 4s": 0.023, "Ge 4p": 0.46}}, "ground_state": {"method": "r²SCAN", "program": "our DFT code", "energy_above_hull_meV_per_atom": 125, "magnetic_order": "none"}, "notes_on_the_results": {"notes": ["Within 1.5 eV of the Fermi level the density of states, per eV and atom and averaged over about 0.1 eV, is highest (1.22) at −0.55 eV. It stays above half of that from −0.72 to −0.03 eV. Within 1.5 eV of the Fermi level it is lowest (0.34) at +0.80 eV."]}, "run_times": {"this_property": ["Our DFT code, r²SCAN single point with density of states, 2 runs (10 atoms, 175 k-points, 1,053-point k-mesh for the density of states): 13 to 41 s each on 16 vCPUs.", "Of these, the runs added for the analysis of the shells (methods run: r²SCAN) used 11 vCPU-minutes.", "Of these, the runs added for the analysis of the Fermi level (methods run: r²SCAN) used 3.5 vCPU-minutes.", "A calculation may also rest on runs that weren't added for it."]}}